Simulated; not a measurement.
{"formula": "Rb2NiPd2O6", "space_group": "C2/m", "property": "electric field gradients and quadrupole couplings", "method": {"name": "r²SCAN+U (U = 2.4 eV on Ni)", "program": "our DFT code", "known_error": "In our tests on 74 crystals, none a known magnet or with a U, 83 quadrupole couplings lay typically 10% from the measured ones, but small ones can be far off, and in four salts with nearly degenerate d orbitals Fe's Mössbauer splittings were mostly 1.6 to 3 times too large."}, "notes": ["The gradients are for atoms at rest. Vzz is the tensor's principal value of largest size. A coupling is the size of eQVzz/h, for the isotope's tabulated quadrupole moment Q (Stone, IAEA, INDC(NDS)-0833, 2021). A site's number counts its element's sites in the structure's order.", "The gradient at Ni is less sure than the known error says. In our repeats of gradients over 0.3 × 10²¹ V/m² that passed our other checks, our DFT code's and VASP's sizes differed by over a quarter at 17 of 48 sites of Ni and 12 of 44 of Ir, against 4% of all others.", "The gradients are those of the magnetic state, whose order, uneven filling of the orbitals or slight distortion can give a site a gradient or an asymmetry that the structure's symmetry forbids. Where it makes a site's atoms differ, the largest is given. An NQR line leaves out the hyperfine field of that order, which would split it.", "The remaining notes are on the crystal's structure and ground state.", "In our tests on oxides of divalent Mn or Ni, the gap in r²SCAN with a U was mostly too narrow, by up to 1.8 eV.", "r²SCAN+U can choose the wrong magnetic order, or give one to a crystal that really has none."], "values": {"sites": {"Rb": {"Vzz_1e21_V_per_m2": -12.3, "asymmetry": 0.05, "Vzz_axis": "at 41° to its shortest bond (to O)", "isotope": "87Rb", "quadrupole_coupling_size_MHz": 39.7, "highest_NQR_line_MHz": 19.9}, "Ni": {"Vzz_1e21_V_per_m2": 0.92, "asymmetry": 0.5, "isotope": "61Ni", "quadrupole_coupling_size_MHz": 3.6, "highest_NQR_line_MHz": 1.87}, "Pd": {"Vzz_1e21_V_per_m2": null}, "O1": {"Vzz_1e21_V_per_m2": -10.2, "asymmetry": 0.5, "isotope": "17O", "quadrupole_coupling_size_MHz": 6.32, "highest_NQR_line_MHz": 1.82}, "O2": {"Vzz_1e21_V_per_m2": -10.6, "asymmetry": 0.5, "isotope": "17O", "quadrupole_coupling_size_MHz": 6.59, "highest_NQR_line_MHz": 1.89}}}, "structure": {"cell": {"a": 5.348, "b": 9.28, "c": 6.556, "beta": 104.87}, "sites": [["Rb", "4g", 0, 0.1652, 0], ["Ni", "2c", 0, 0, 0.5], ["Pd", "4h", 0, 0.3339, 0.5], ["O", "4i", 0.2924, 0, 0.3396], ["O", "8j", 0.2205, 0.1706, 0.6583]], "relaxed_in": "r²SCAN+U (U = 2.4 eV on Ni)", "starting_structure": "a guess, made by putting other elements into another crystal's structure, and relaxing or resizing it with learned potentials"}, "ground_state": {"method": "r²SCAN+U", "program": "our DFT code", "energy_above_hull_meV_per_atom": 0, "magnetic_order": "antiferromagnetic"}, "notes_on_the_results": {"notes": ["In 10²¹ V/m², Vzz comes out as −1.32 (asymmetry 0.21) at Pd. That isn't given as a value, since it's what is left of large parts that cancel, on which our codes have disagreed."]}, "run_times": {"this_property": ["Our DFT code, r²SCAN+U single point with electric field gradients (22 atoms, 120 k-points, spin-polarised): 55 s on 16 vCPUs (Intel Xeon)."]}}